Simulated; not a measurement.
{"film": "amorphous In–Ga–Zn oxide (In:Ga:Zn = 5:1:3)", "defect": "two H in an oxygen vacancy", "method": "Plane-wave PAW DFT in VASP 6.6.1, with the potentials In_d, Ga_d_GW, Zn, O and H, at 450 eV, in a periodic amorphous cell of about 72 metal atoms, made self-consistent at the one k-point (¼, ¼, ¼). Each run begins with a rough one in PBEsol, which in a charged cell gives a BRMIX warning, as it starts from neutral atoms. Every run is a single point at a structure that r²SCAN relaxed in our DFT code, in a cell that a learned potential had quenched. A defect's structure is a minimum from a search about one site. It needn't be the lowest there, nor its charge the stable one. The cell has one defect for about 100 O, and a uniform background cancels any charge. Its O are matched to the perfect film's by the least movement, which also names any vacant site, and a distance from the defect is from the nearest of that site and its H. r²SCAN and LAK are meta-GGAs, and HSE06 is a screened hybrid. A shift is a core electron's binding energy, as XPS sees it, less its element's mean in the perfect cell. An initial-state shift has no hole, and is that of the depth of r²SCAN's 1s level, for the metals too. A shift with the hole comes from the cost in total energy of taking an electron from one atom's O 1s, In 3d, Ga 2p or Zn 2p shell and out of the cell, while the valence electrons relax, without spin, and the atoms and the other core electrons are held. That cost less the 1s level's depth is set against its mean over eight O, or two atoms of that metal, drawn at random from the perfect cell, and the difference is added to the initial-state shift. A defect's cell is aligned with the perfect one on the levels of the half of the atoms that lie furthest from the defect. The atoms described are any hydroxyl's O, the nearest metal to any H on metal and, where electrons are trapped, the nearby metal or pair of metals whose spheres gain most s electrons in r²SCAN. Beside an H, those must also match the metals that hold the electrons in our DFT code. If that leaves no O or no metal, the most changed one is added, which is that within 4 Å whose 1s level the defect moves most, up or down. In, Ga and Zn count as bonded to O within 2.65, 2.35 and 2.5 Å, and to H within 2.45, 2.2 and 2.25, and H to O within 1.3. Sites with no such form, which can be most of them, give no value. Two sites that lead to one form count once, and a quantity is over those that have it in all its methods.", "film's_making": "The film is modelled by 6 cubic, periodic and stoichiometric cells of 168 atoms, with no surface and no hydrogen of their own. A learned potential cooled each from a melt, at 10 K/ps from 1,900 to 700 K, at no pressure. 2 more of this film's cells were dropped for beginning to crystallise. r²SCAN relaxed the cells to zero pressure, though a cube keeps a shear stress of about 1 GPa, and aged them: it put a vacancy (neutral, and +2) or a proton at each O, or a hydride beside each metal atom, relaxed, undid that and relaxed again, and kept any form that was over 0.04 eV lower with no O–O or metal–metal bond. A wider search can still find lower ones. A sputtered or ALD film isn't made so, and its structure may differ.", "known_errors": "An initial-state shift can have the wrong sign beside a defect: in our first 450 or so defects, r²SCAN's hole added 0.4 to 1.0 eV at a hydroxyl, and took 0.3 to 1.0 eV from a metal with trapped electrons, 0.2 ± 0.1 from a hydride's metal and 0.1 ± 0.2 from an O beside a vacancy. Beside a charged defect that was alone, with no free carriers, the shifts would be roughly 0.2 eV higher for each positive charge and lower for each negative one, which can be 100% of them, and that isn't added. The few drawn atoms leave the zero of the shifts with a hole unsure by about 0.04 eV, or 8% of a shift of 0.5 eV. In five defects' cells, a cutoff of 600 eV or four k-points moved r²SCAN's shifts by at most 0.01 eV, or 2% of their mean size. Between gases, such shifts were within about 5% of those of PySCF with all electrons, though each metal had only two or three gases. No larger cell was tried, and no second code has repeated a film.", "lab_check": "Against hydroxyls' measured O 1s shifts in eight crystalline hydroxides and oxyhydroxides, r²SCAN's were 14% (0.16 eV) off on average, mostly too small, which passes our bar of 25%. LAK's and HSE06's were 12% off. In amorphous InGaZnO₄, ZnGa₂O₄ and ZnAl₂O₄, seven separations of O 1s from a metal's line, less the same in that metal's own oxide, were 92% (0.23 eV) off in r²SCAN, which misses that bar, though the sources themselves scatter by 0.1 to 0.3 eV. The shifts of metal–metal bonds in GaSe and InSe had the right sign and were 33% too small, but are too few for a test. No shift at a vacancy or a hydride was checked.", "summary_of": "XPS shifts", "density_g/cm³": 6.31, "cells": 6, "the In 3d shift of the nearest metal to an H on metal at charge +2, with the hole, in eV": {"values": 5, "how_many_of_those_are_of_a_form_that": {"leaves a lasting rearrangement of the film": 1}, "mean": {"r²SCAN": 0.28, "LAK": 0.28, "HSE06": 0.3}, "standard_deviation": {"r²SCAN": 0.27, "LAK": 0.28, "HSE06": 0.3}, "least": {"r²SCAN": 0.01, "LAK": 0.02, "HSE06": -0.02}, "most": {"r²SCAN": 0.72, "LAK": 0.74, "HSE06": 0.77}}, "the In 3d shift of the nearest metal to an H on metal at charge 0, with the hole, in eV": {"values": 8, "how_many_of_those_are_of_a_form_that": {"leaves a lasting rearrangement of the film": 1}, "mean": {"r²SCAN": 0.02, "LAK": 0.02, "HSE06": 0.02}, "standard_deviation": {"r²SCAN": 0.38, "LAK": 0.4, "HSE06": 0.4}, "least": {"r²SCAN": -0.57, "LAK": -0.61, "HSE06": -0.64}, "most": {"r²SCAN": 0.59, "LAK": 0.62, "HSE06": 0.64}, "mean_by_the_atom's_neighbours,_or_for_a_hydroxyl's_H_by_its_O's": {"4 O and 1 H (4 values)": {"r²SCAN": 0.1, "LAK": 0.08, "HSE06": 0.12}, "5 O and 1 H (3 values)": {"r²SCAN": -0.15, "LAK": -0.15, "HSE06": -0.19}}}, "the O 1s shift of a hydroxyl's O at charge +2, with the hole, in eV": {"values": 6, "how_many_of_those_are_of_a_form_that": {"leaves a lasting rearrangement of the film": 1}, "mean": {"r²SCAN": 1.4, "LAK": 1.54, "HSE06": 1.41}, "standard_deviation": {"r²SCAN": 0.29, "LAK": 0.3, "HSE06": 0.3}, "least": {"r²SCAN": 0.97, "LAK": 1.1, "HSE06": 0.98}, "most": {"r²SCAN": 1.66, "LAK": 1.81, "HSE06": 1.68}, "mean_by_the_atom's_neighbours,_or_for_a_hydroxyl's_H_by_its_O's": {"In3 (3 values)": {"r²SCAN": 1.24, "LAK": 1.39, "HSE06": 1.26}, "InZn2 (3 values)": {"r²SCAN": 1.55, "LAK": 1.7, "HSE06": 1.57}}}, "the O 1s shift of the most changed O within 4 Å at charge 0, with the hole, in eV": {"values": 6, "how_many_of_those_are_of_a_form_that": {"leaves a lasting rearrangement of the film": 1}, "mean": {"r²SCAN": -0.16, "LAK": -0.17, "HSE06": -0.16}, "standard_deviation": {"r²SCAN": 0.55, "LAK": 0.57, "HSE06": 0.59}, "least": {"r²SCAN": -0.93, "LAK": -0.96, "HSE06": -0.96}, "most": {"r²SCAN": 0.38, "LAK": 0.4, "HSE06": 0.42}}, "the change from the perfect film in the mean initial-state shift of the O other than a hydroxyl's within 4 Å of the defect at charge +2, in eV": {"values": 6, "how_many_of_those_are_of_a_form_that": {"leaves a lasting rearrangement of the film": 1}, "mean": {"r²SCAN": 0.15}, "standard_deviation": {"r²SCAN": 0.06}, "least": {"r²SCAN": 0.08}, "most": {"r²SCAN": 0.22}}, "the change from the perfect film in the mean initial-state shift of the O within 4 Å of the defect at charge 0, in eV": {"values": 6, "how_many_of_those_are_of_a_form_that": {"leaves a lasting rearrangement of the film": 1}, "mean": {"r²SCAN": 0.01}, "standard_deviation": {"r²SCAN": 0.12}, "least": {"r²SCAN": -0.12}, "most": {"r²SCAN": 0.19}}, "the change from the perfect film in the number of the cell's O other than a hydroxyl's with an initial-state shift of over +0.8 eV at charge +2": {"values": 6, "how_many_of_those_are_of_a_form_that": {"leaves a lasting rearrangement of the film": 1}, "mean": {"r²SCAN": 0.17}, "standard_deviation": {"r²SCAN": 0.41}, "least": {"r²SCAN": 0.0}, "most": {"r²SCAN": 1.0}}, "the change from the perfect film in the number of the cell's O with an initial-state shift of over +0.8 eV at charge 0": {"values": 6, "how_many_of_those_are_of_a_form_that": {"leaves a lasting rearrangement of the film": 1}, "mean": {"r²SCAN": -0.33}, "standard_deviation": {"r²SCAN": 0.82}, "least": {"r²SCAN": -2.0}, "most": {"r²SCAN": 0.0}}}